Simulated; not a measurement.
{"series": "ZrCp2* → Zr(cyclo[CCHCHCHCH])(Cp)* + H* (Cp is cyclopentadienyl, C5H5), on the clean faces of conductors", "what_changes": "the face", "about": "These values are gathered from the members' own records, and the series may have further members that aren't given here. A pair of members is compared in the methods that have both. The methods disagree on it if two put it in opposite orders, each by more than any stated margin, and it's otherwise too close to tell if one is within that margin. Signs are counted likewise. A percentage is null where the mean size is within the margin. Agreement between methods doesn't show that they're right.", "quantities": [{"quantity": "the reaction's energy, in eV", "methods_and_checks": ["Plane-wave PAW DFT. rev-vdW-DF2 made the structures and vibrations, from starts that learned potentials proposed, and r²SCAN+rVV10, optB88-vdW and RPBE are single points on those structures. optB88-vdW is close kin to rev-vdW-DF2, so their agreement shows little, and RPBE has no dispersion, so it binds large fragments too weakly. A star marks what is adsorbed. Each fragment is alone in its cell on a clean face, where a film that grows is crowded and rough. Energies are electronic, with no zero-point energy unless they say so. Against 9 binding energies of H, O and small molecules on Ru, Rh and Ir, derived from measurements, the mean absolute error was 0.33 eV (29% of the mean size) in rev-vdW-DF2, 0.49 (43%) in r²SCAN+rVV10, 0.33 (29%) in optB88-vdW and 0.29 (25%) in RPBE. In rev-vdW-DF2, all of them were too strong. RPBE's error is mostly that of NH₃ and two alkanes, which it binds too weakly or not at all. In rev-vdW-DF2, 7 differences between them of over 0.2 eV (0.61 on average) were 25% off, and 100% had the right sign. So rev-vdW-DF2 missed our pass mark (0.2 eV and 25%, with differences under 50% off and 85% right in sign). Trends between faces are barely tested. No measured case had a halogen, a precursor or a large ligand, or was on Mo or a compound. In all 26 whole reactions that were checked against tabulated enthalpies (of metal halides, carbonyls and RuO₄), all four methods put the way from the gaseous precursor to the film too far uphill, by a mean 1.6 to 1.9 eV a molecule (47% to 57% of the mean size). Their spread doesn't show this error, and how it's shared among the steps is unknown."], "members": [{"member": "D0₂₃-ZrAl₃(110)", "note": "Zr(cyclo[CCHCHCHCH])(Cp)* has a ring that lies on the slab, and holds its Zr by only one carbon, so it's well on the way to splitting.", "rev-vdW-DF2": -0.34, "r²SCAN+rVV10": -0.37, "optB88-vdW": -0.37, "RPBE": -0.37}, {"member": "ZrSi₂(021)", "rev-vdW-DF2": -1.19, "r²SCAN+rVV10": -1.29, "optB88-vdW": -1.15, "RPBE": -0.99}], "agreement": {"margin": 0.05, "all methods but RPBE": {"on_each_member's_sign": {"agree": 2, "disagree": 0}, "on_each_pair's_order": {"agree": 1, "disagree": 0}}, "all methods": {"on_each_member's_sign": {"agree": 2, "disagree": 0}, "on_each_pair's_order": {"agree": 1, "disagree": 0}}, "r²SCAN+rVV10 against rev-vdW-DF2": {"on_each_member's_sign": {"agree": 2, "disagree": 0}, "on_each_pair's_order": {"agree": 1, "disagree": 0}, "mean_difference": -0.065, "mean_absolute_difference_as_percent_of_the_mean_size": 8.5, "mean_absolute_difference_in_changes_between_members_as_percent_of_their_mean_size": 8.2}, "optB88-vdW against rev-vdW-DF2": {"on_each_member's_sign": {"agree": 2, "disagree": 0}, "on_each_pair's_order": {"agree": 1, "disagree": 0}, "mean_difference": 0.005, "mean_absolute_difference_as_percent_of_the_mean_size": 4.6, "mean_absolute_difference_in_changes_between_members_as_percent_of_their_mean_size": 8.2}, "RPBE against rev-vdW-DF2": {"on_each_member's_sign": {"agree": 2, "disagree": 0}, "on_each_pair's_order": {"agree": 1, "disagree": 0}, "mean_difference": 0.085, "mean_absolute_difference_as_percent_of_the_mean_size": 15.0, "mean_absolute_difference_in_changes_between_members_as_percent_of_their_mean_size": 27.1}}}, {"quantity": "the barrier, as the rise from the reactants to the highest of them, the top and the products, in eV", "methods_and_checks": ["Plane-wave PAW DFT. rev-vdW-DF2 made the structures and vibrations, from starts that learned potentials proposed, and r²SCAN+rVV10, optB88-vdW and RPBE are single points on those structures. optB88-vdW is close kin to rev-vdW-DF2, so their agreement shows little, and RPBE has no dispersion, so it binds large fragments too weakly. A star marks what is adsorbed. Each fragment is alone in its cell on a clean face, where a film that grows is crowded and rough. Energies are electronic, with no zero-point energy unless they say so. Against 15 barriers of small molecules on Ru, Rh, Ir and NiAl, derived from measurements (three are those of functionals that match molecular beams, one of them RPBE), the mean absolute error was 0.41 eV (46% of the mean size) in rev-vdW-DF2, 0.50 (55%) in r²SCAN+rVV10, 0.35 (39%) in optB88-vdW and 0.16 (18%) in RPBE. On average rev-vdW-DF2 put the 7 from the gas 0.56 eV (77%) too low, the 5 splittings on the surface 0.29 eV (31%) too low and the 3 recombinations 0.28 eV (22%) too high. In rev-vdW-DF2, 29 differences between them of over 0.2 eV (0.87 on average) were 58% off, and 86% had the right sign. So rev-vdW-DF2 missed our pass mark (0.2 eV and 25%, with differences under 50% off and 85% right in sign). RPBE met it. Trends between faces are barely tested. No measured case had a halogen, a precursor or a large ligand, or was on Mo or a silicide. In all 26 whole reactions that were checked against tabulated enthalpies (of metal halides, carbonyls and RuO₄), all four methods put the way from the gaseous precursor to the film too far uphill, by a mean 1.6 to 1.9 eV a molecule (47% to 57% of the mean size). Their spread doesn't show this error, and how it's shared among the steps is unknown."], "members": [{"member": "D0₂₃-ZrAl₃(110)", "note": "Zr(cyclo[CCHCHCHCH])(Cp)* has a ring that lies on the slab, and holds its Zr by only one carbon, so it's well on the way to splitting.", "r²SCAN+rVV10": 0.97, "optB88-vdW": 0.93, "RPBE": 0.98}, {"member": "ZrSi₂(021)", "rev-vdW-DF2": 0.47, "r²SCAN+rVV10": 0.5, "optB88-vdW": 0.48, "RPBE": 0.52}]}]}